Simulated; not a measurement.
{"subject": "GaN with Cd on 2.78% of the Ga sites (1.2×10²¹ cm⁻³)", "series": ["Dopants on 2.78% of the Ga sites of GaN (1.2×10²¹ cm⁻³)", "Cd on Ga in GaN"], "host": {"name": "GaN", "space_group": "P6_3mc", "conventional_vectors_ang": {"a": [1.592, 2.757, 0.0], "b": [1.592, -2.757, 0.0], "c": [0.0, 0.0, -5.184]}, "about": "Its lattice was relaxed beforehand in our DFT code, with r²SCAN.", "conduction_edge_at": "Γ", "valence_edge_at": "Γ"}, "cell": {"about": "One neutral dopant in a periodic cell with the undoped lattice, so the dopants form an ordered array, all of them substitutional, with no pairs, clusters or compensating defects. It doesn't show whether so much can be dissolved, or how much of it would be active in a real sample. In particular, one neutral dopant can't form a negative DX centre by taking another's electron.", "formula": "Ga35N36Cd", "nearest_dopants_apart_ang": 9.6, "vectors_ang": [[4.776, -8.272, 0.0], [-4.776, -8.272, 0.0], [0.0, 0.0, -10.369]]}, "structure": {"method": "r²SCAN in VASP 6.6.1 (our patched build), on a k-mesh of 3×3×3, through Γ, with our own optimiser. PBEsol first relaxed 6 starts with no symmetry in a cell of 72 atoms: the dopant on its site, with its neighbours moved out or in, with a bond broken in either of two ways, and shaken. r²SCAN then relaxed the lowest few there, each with the symmetry that it nearly had, and the best once more with no symmetry and a bond stretched. A form with less symmetry is taken only if it's lower by about 0.03 eV. In r²SCAN, a dopant whose valence differs from the replaced atom's began with a moment, and unless one is given lost it, or was lower without it. A hybrid's own relaxation, which wasn't run, might trap a carrier that this leaves free.", "site": "Ga site, beside 4 N", "point_group": "3m", "keeps_the_site's_symmetry": true, "dopant's_move_ang": 0.03, "bonds_ang": ["N 2.149", "N 2.163", "N 2.163", "N 2.163"], "moment_bohr_magnetons": 0.87, "the_replaced_atom's_bonds_ang": ["N 1.946", "N 1.946", "N 1.946", "N 1.954"], "atoms_near_the_dopant_ang": ["Cd 0.000 0.000 0.000", "N 0.000 0.000 2.149", "N 0.000 2.030 -0.749", "N -1.758 -1.015 -0.749", "N 1.758 -1.015 -0.749", "Ga 0.000 1.848 2.608", "Ga -1.601 -0.924 2.608", "Ga 1.601 -0.924 2.608", "Ga -1.599 -2.770 -0.022", "Ga 1.599 2.770 -0.022", "Ga 1.599 -2.770 -0.022", "Ga 3.199 0.000 -0.022", "Ga -1.599 2.770 -0.022", "Ga -3.198 0.000 -0.022", "Ga 0.000 1.862 -2.655", "Ga -1.613 -0.931 -2.655", "Ga 1.613 -0.931 -2.655", "N 0.000 0.000 -3.249", "N -1.592 -2.755 1.928", "N 1.589 2.756 1.928", "N 1.592 -2.755 1.928", "N 3.182 -0.002 1.928", "N -1.589 2.756 1.928", "N -3.182 -0.002 1.928", "N 0.000 -3.676 -0.666", "N 3.184 1.838 -0.666", "N -3.184 1.838 -0.666"]}, "lattice_strain": {"method": "r²SCAN in VASP 6.6.1 (our patched build): the doped cell's stress, less the undoped cell's and corrected for the plane waves' cutoff and the forces left on its atoms, over the host's stiffness. This is the strain that would free the cell, to first order, averaged over the dopant's orientations. It includes the free carriers' own effect. The bands below are at the undoped lattice, and the gap's further change is the undoped host's under this strain, in r²SCAN.", "known_error": "Against measured lattices, for 17 dopants in Si, Ge, diamond, GaAs, GaSb and two oxides, the median error in the strain over the dopants' density was 0.25 Å³, or 9%, with every sign right, which passed our check. In those oxides, Nb's in SrTiO₃ was 1% too large, and Sn's in In₂O₃ 37% too small. It has no layered host.", "mean_linear_strain_percent": 0.324, "by_axis_percent": {"across c": 0.263, "along c": 0.447}, "linear_strain_over_the_dopants'_density_ang3": 2.66, "gap's_further_change_eV": -0.074}, "bands": {"method": "Each method is a self-consistent run in VASP 6.6.1 (our patched build) on the structure above, with a Gaussian smearing of 0.08 eV and no spin–orbit coupling. Our own script unfolds its orbitals by projecting them on the host's Bloch states. A doped cell's band edge is where most of the weight of the host's edge state has gone, so the dopant's own states may lie in the gap beyond it. Where the dopant splits degenerate states, an edge or valley is the mean of those that fold onto one k-point of the cell. Changes are from the same cell with no dopant, and an edge's own shift is against the mean potential at the cores of the host's atoms beyond the dopant's neighbours. A share on an atom is that of the weight within all the atoms' spheres. Carriers count as free where over half of their orbital (or 35%, if that gives a whole number of them) lies on the host's few states nearest the edge, or nearly all on its nearest dozen, and the edge itself holds some. Two filled orbitals that share one such state evenly count as one. The plane waves reach 430 eV, with the PAW files Cd_GW, Ga_d_GW and N_GW. Levels are from the doped cell's valence edge, and their ranges are over the k-points that were run. The dopant's own are the states with over a quarter of their weight on it, within the energies that were looked at. For these levels, an edge that isn't well defined is taken as the undoped cell's, aligned by the potential at the cores, or, in a cell with no free carriers or partly filled band, as its lowest empty level, if that is higher.", "known_error": "Which of a dopant's carriers are bound, and its own levels, weren't checked against measurements, and one dopant in a cell can't be a mixture of charge states. Mo on 6.25% of In₂O₃'s In sites has no free electrons here in HSE06, though measured Mo-doped films have 2 to 5×10²⁰ cm⁻³. In our tests on F in ZnO and Al in Si, a cutoff of 620 eV with finer grids moved the meta-GGAs' change of gap, Fermi level and mass by at most 1%. For Al in 54 atoms of Si, a finer k-mesh moved HSE06's by 3%, 1% and under 1%. The array's shape matters. For 147 dopants in two shapes of cell, scaled to one concentration, r²SCAN's change of gap differed by a median of 0.012 eV (28% of it), and for one in ten by over 0.04 eV, or more than its own size. ", "HSE06, a screened hybrid": {"k_mesh": "2×2×2, shifted off Γ", "spin": "It was started with a moment, and the array's moments are all parallel. An edge's level is the two spins' mean.", "outcome": "The dopant mixes so strongly with the host's valence band that its holes are neither clearly free nor clearly bound, so they are given no number, Fermi level or mass.", "moment_bohr_magnetons": {"cell": 1.0, "in_the_dopant's_sphere": 0.05, "in_its_neighbours'": 0.5}, "undoped_gap_eV": 3.199, "conduction_edge": {"shift_eV": 0.019, "weight_kept_percent": 99, "on_the_dopant_percent": 1.5, "minority_spin_over_majority_eV": 0.017}, "valence_edge": {"note": "It isn't well defined, since the dopant spreads its weight over levels that lie well apart.", "split_in_the_minority_spin_between": [{"shift_eV": -0.148, "weight_percent": 58}, {"shift_eV": 0.57, "weight_percent": 37}]}, "impurity_bands_in_the_gap": [{"spin": "minority", "range_at_its_few_k_points_eV": [-0.11, 0.57], "on_the_dopant_percent": 10, "on_its_neighbours_percent": 38, "can_hold_electrons": 1}, {"spin": "minority", "mean_eV": 0.46, "range_eV": [0.42, 0.57], "filled_percent": 25, "on_the_dopant_percent": 12, "on_its_neighbours_percent": 45, "can_hold_electrons": 1}], "energies_looked_at_eV": [-1.1, 6.7], "notes": ["Its k-mesh is too coarse to give a wide band's mean level or filling, and may part one such band into several entries."]}, "r²SCAN, a meta-GGA": {"k_mesh": "4×4×4, shifted off Γ", "spin": "It was started with a moment, and the array's moments are all parallel. An edge's level is the two spins' mean.", "outcome": "The dopant mixes so strongly with the host's valence band that its holes are neither clearly free nor clearly bound, so they are given no number, Fermi level or mass.", "moment_bohr_magnetons": {"cell": 0.92, "in_the_dopant's_sphere": 0.05, "in_its_neighbours'": 0.4}, "undoped_gap_eV": 2.327, "conduction_edge": {"shift_eV": 0.029, "weight_kept_percent": 99, "on_the_dopant_percent": 1.4, "minority_spin_over_majority_eV": 0.02}, "valence_edge": {"note": "It isn't well defined, since the dopant spreads its weight over levels that lie well apart.", "split_in_the_minority_spin_between": [{"shift_eV": -0.182, "weight_percent": 45}, {"shift_eV": 0.296, "weight_percent": 51}]}, "impurity_bands_in_the_gap": [{"spin": "minority", "mean_eV": 0.16, "range_eV": [0.07, 0.3], "filled_percent": 18, "on_the_dopant_percent": 11, "on_its_neighbours_percent": 41, "can_hold_electrons": 1}], "energies_looked_at_eV": [-1.1, 5.9]}, "TASK, a meta-GGA made for band gaps": {"k_mesh": "4×4×4, shifted off Γ", "spin": "It was started with a moment, and the array's moments are all parallel. An edge's level is the two spins' mean.", "outcome": "The dopant mixes so strongly with the host's valence band that its holes are neither clearly free nor clearly bound, so they are given no number, Fermi level or mass.", "moment_bohr_magnetons": {"cell": 0.94, "in_the_dopant's_sphere": 0.05, "in_its_neighbours'": 0.44}, "undoped_gap_eV": 2.987, "conduction_edge": {"shift_eV": 0.026, "weight_kept_percent": 99, "on_the_dopant_percent": 1.5, "minority_spin_over_majority_eV": 0.016}, "valence_edge": {"note": "It isn't well defined, since the dopant spreads its weight over levels that lie well apart.", "split_in_the_minority_spin_between": [{"shift_eV": -0.189, "weight_percent": 45}, {"shift_eV": 0.312, "weight_percent": 52}]}, "impurity_bands_in_the_gap": [{"spin": "minority", "mean_eV": 0.17, "range_eV": [0.08, 0.31], "filled_percent": 19, "on_the_dopant_percent": 11, "on_its_neighbours_percent": 41, "can_hold_electrons": 1}], "energies_looked_at_eV": [-1.1, 6.5]}, "LAK, a meta-GGA made for gaps and bonding": {"k_mesh": "4×4×4, shifted off Γ", "spin": "It was started with a moment, and the array's moments are all parallel. An edge's level is the two spins' mean.", "outcome": "The dopant mixes so strongly with the host's valence band that its holes are neither clearly free nor clearly bound, so they are given no number, Fermi level or mass.", "moment_bohr_magnetons": {"cell": 0.95, "in_the_dopant's_sphere": 0.06, "in_its_neighbours'": 0.43}, "undoped_gap_eV": 2.704, "conduction_edge": {"shift_eV": 0.026, "weight_kept_percent": 99, "on_the_dopant_percent": 1.6, "minority_spin_over_majority_eV": 0.021}, "valence_edge": {"note": "It isn't well defined, since the dopant spreads its weight over levels that lie well apart.", "split_in_the_minority_spin_between": [{"shift_eV": -0.176, "weight_percent": 46}, {"shift_eV": 0.307, "weight_percent": 50}]}, "impurity_bands_in_the_gap": [{"spin": "minority", "mean_eV": 0.18, "range_eV": [0.09, 0.31], "filled_percent": 17, "on_the_dopant_percent": 11, "on_its_neighbours_percent": 42, "can_hold_electrons": 1}], "energies_looked_at_eV": [-1.1, 6.2]}}, "run_times": ["PBEsol relaxation of a doped cell in VASP, 6 runs (72 atoms): 151 to 603 s each on 8 vCPUs (AMD EPYC, Intel Xeon).", "r²SCAN relaxation of a doped cell in VASP, 3 runs (72 atoms): 3,121 to 4,016 s each on 32 vCPUs (AMD EPYC, Intel Xeon).", "r²SCAN stress of the doped cell in VASP (72 atoms): 1,544 s on 32 vCPUs (AMD EPYC).", "r²SCAN stress of the undoped cell in VASP (72 atoms): 1,256 s on 16 vCPUs (AMD EPYC).", "r²SCAN bands of the doped cell in VASP (72 atoms): 1,007 s on 32 vCPUs (Intel Xeon).", "r²SCAN bands of the undoped cell in VASP (72 atoms): 516 s on 32 vCPUs (AMD EPYC).", "r²SCAN bands of the undoped cell with carriers in a uniform background in VASP (72 atoms): 433 s on 32 vCPUs (AMD EPYC).", "TASK bands of the doped cell in VASP (72 atoms): 1,409 s on 32 vCPUs (AMD EPYC).", "TASK bands of the undoped cell in VASP (72 atoms): 587 s on 32 vCPUs (AMD EPYC).", "TASK bands of the undoped cell with carriers in a uniform background in VASP (72 atoms): 654 s on 32 vCPUs (AMD EPYC).", "LAK bands of the doped cell in VASP (72 atoms): 999 s on 32 vCPUs (AMD EPYC).", "LAK bands of the undoped cell in VASP (72 atoms): 595 s on 32 vCPUs (AMD EPYC).", "LAK bands of the undoped cell with carriers in a uniform background in VASP (72 atoms): 723 s on 32 vCPUs (AMD EPYC).", "HSE06 bands of the doped cell in VASP (72 atoms): 13,428 s on 32 vCPUs (Intel Xeon).", "HSE06 bands of the undoped cell in VASP (72 atoms): 4,705 s on 32 vCPUs (AMD EPYC)."]}